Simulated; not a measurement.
{"film": "IrAl", "face": "IrAl(110)", "precursor": "IrF6", "co_reactants": ["AlH3(N(CH3)3)"], "about": "A calculated cycle of thermal atomic layer deposition (ALD), in growth on one face of the film itself, so it says nothing of nucleation on another material. Its values are calculated, and use a measurement only where they say so. The precursor and the process may never have been tried, and volatility wasn't calculated. * marks an adsorbed species, (g) a gas and (s) a solid. Formulas show which atoms are joined, and no multiple bonds.", "caveat": "In rev-vdW-DF2's tests of this slab with Cl, CO and an adatom, a finer k-mesh than the energies' moved an energy of adsorption by up to 0.04 eV (2.2%), a wider cell (where the site was the same) by 0.02 eV (1.0%), and more held layers by 0.08 eV (4.1%), where the percentages are of those energies' mean size.", "series": ["Thermal ALD on IrAl(110) with AlH3(N(CH3)3), in which the metal's precursor changes", "Thermal ALD on IrAl(110) from IrF6, in which the co-reactant changes", "Thermal ALD from IrF6 and AlH3(N(CH3)3), in which the film or its face changes"], "conditions": "IrF6 at 10 Pa for 2 s, then AlH3(N(CH3)3) at 100 Pa for 10 s, each followed by 5 s in vacuum.", "method": {"slab": "The slab was cut from the crystal at rev-vdW-DF2's lattice (a = 3.006 Å), and is 6.5 Å thick, with its lowest 50% of atoms held and Al and Ir outermost. In rev-vdW-DF2 it had the lowest surface energy, by only 1 to 3%, of 8 endings of 5 low-index faces that aren't polar, each in its smallest cell, at chemical potentials midway between those of the film's equilibria with its two neighbouring solids.", "dft": "Plane-wave PAW DFT in our DFT code. Each adsorbed fragment and each step was calculated alone on a slab about 11 to 14 Å wide. Learned potentials proposed poses and paths, and rev-vdW-DF2 gave the structures and the adsorbates' harmonic vibrations. r²SCAN+rVV10, optB88-vdW and RPBE are single points on those. optB88-vdW is close kin to rev-vdW-DF2, so their agreement shows little. RPBE has no dispersion, and can leave a molecule unbound on those structures, which acts as a false barrier to its landing, so its kinetics means little for bulky precursors.", "network": "The steps were listed by rule: the loss of each ligand, the scissions of small fragments, chosen transfers of H and of ligands, and the ways to volatile products. A step outside that list may be faster. A metal complex or silane that any of our cycles doses is taken only in the pose in which it lands, even where a step makes it on the face. Some have a form that is lower by 0.2 to about 2 eV, so such a step can be far too slow. A larger ligand breaks down only by the one or two routes that a rough search with the learned potential PET-MAD found easiest, and takes H in one order. That choice matters: for one Ru precursor, adding other cycles' carbon fragments cut the growth 7 to 600 times, and the precursor's own deposition thousands of times. The co-reactant by itself runs on all this cycle's steps, which depend on the precursor's ligands, so its own deposit, and whether growth counts as self-limited, can differ greatly between cycles on one face.", "rates": "Harmonic transition-state theory, on the adsorbates' own modes less a saddle's lowest, with those under 50 cm⁻¹ raised to that, and ideal gases with their full entropy. There's no tunnelling, and equivalent paths count once. Diffusion and a molecule's landing in its adsorbed state are assumed to have no barrier. An atom joins or leaves a solid, with no barrier, as a bare adatom. On a flat face a lone one usually lies well above the solid, so the last ligand may leave more easily at a real step or island. A metal atom can also do so with one of the face's O, as at a kink, and in a further run with one halogen. Either can give etching, which may or may not be real. Where DFT's layers of a compound film's own elements, or of Al or Zn, gather into islands, atoms also pass straight between those and the solids, which can speed etching as well as growth, though a step's values are a lone adatom's. Other atoms first have to leave theirs.", "simulation": "Our own mean-field rate equations, with 15 sites a nm² and nothing fitted to measurements, ran from the clean face for up to 100 cycles. Residues can go on building up for thousands, so even a growth that isn't marked as still changing may later fall, or stop. By-products never return, one with a metal, Si or B but no C or H leaves no faster than its vapour pressure in that functional allows (where it isn't also a reactant, and the calculated solids and 100 Pa of O2 can make it up; RPBE's is often many powers of ten above the others', and can give false etching), and the face keeps its structure. In a cycle, residues stay on top and block the face, and a solid that their chemical potentials favour is only noted. The precursor was also run by itself, on the steps that all its cycles on this face share, and once more with its metal's carbides, nitrides, oxides and phosphides free to grow and one atomic layer of the film within reach. Any carbon of its own can also become graphite, with no barrier, in a third such run, and in no other. In those three its own O, and its N except on a nitride, are crowded as its other fragments are. No other solid has a surface of its own, so the model can miss the growth of an oxide that ends a real window. The cycles ended sooner only where they repeated exactly, or were very slow to integrate. Any others are marked as still changing if their deposit varied by over 5% plus 0.005 atoms a nm² in the last 30, unless they swing. A swing's mean can depend on the time steps. The metal and each calculated compound of the film's two elements can grow, with no barrier to nucleation or to mixing, though a bare metal atom reaches a compound only through its pure solid, and one atomic layer of the earlier film can react in each cycle, or in the whole of a reactant's run by itself. Many windows rest on that depth. Bare foreign adatoms that are under 1e-20 a site name no solid, unless the face also holds islands of them, or bare carbon chains.", "crowding": "A fragment's binding weakens as in DFT's layers of it, or of one with the same two or more atoms other than H, and steeply beyond the densest, which a small cell can make too sharp for a large ligand. Any other, and NH3, is raised by the layer's spreading pressure times its van der Waals footprint, and if it's volatile by at most its binding. Any attraction in DFT's layers is left out, unless single atoms gather into islands. A gas with a calculated vapour pressure counts as volatile above 1e-4 Pa, a sharp switch that can itself start or stop the growth. Only this cycle's own layers lend their curves, so another cycle on this face may crowd the same fragment differently. A molecule that may lie on top of the layer takes almost no room, so one that evaporates slowly can pile up past a layer. A metal complex's saddle is raised as its reactants are, and any other by the mean of its two sides. There are no hydrogen bonds between unlike species, so NH3 and H2O are hindered too much. In 5678 of our rev-vdW-DF2 calculations of a fragment or a saddle in a layer of another, made after this rule was chosen, the mean rise was 0.52 eV, and 0.80 eV by this rule, whose mean error was 0.50 eV (77% of the rises' mean size). 40% of those layers were of O, CO, Cl or F, and 75% on pure metals. A full layer can jam, since a step's products need their whole size in it, which can give a false lack of growth. Growth can be very sensitive to those sizes: making one residue 7% smaller cut one cycle's a hundredfold, and giving fragments that differ only in H their own sizes, in place of one, moved some onsets by over 200 K, in several functionals alike. The model also assumes that H crowds only H, that bare metal atoms crowd only each other, that a co-reactant's own O, N, halogen, Si, B, Al or Zn species crowd only each other (but for O beside a halide or oxide precursor), and that all the rest crowd each other. In DFT's layers those groups do crowd each other. The assumption stands in for a real layer's defects and for reactions on top of it, so the groups' amounts can add up to more than a real face holds. One further run has a single group. Where a layer was calculated in two cells, and its lone fragment binds more strongly in the wider one than in the narrower, that gain is left out, as is any smaller repulsion. Once off its Al, the alane's amine is crowded with the precursor's residues, on its own layer's curve, but is raised by at most its binding."}, "checks_against_measurements": ["This model missed our pass mark against published processes (70% of each outcome right, and temperatures within 50 K, better than guessing their median and 75% in order). So did an earlier version, whose cases guided its changes. It ran at its own doses, on flat faces, and is fitted to no case, but wasn't built blind to any. Growth counted, self-limited or not, at any temperature that the paper tried, unless one foreign solid stayed favoured. The figures are rev-vdW-DF2's. Its new cases are too few for a pass. Of 6 processes that grew the metal, it grew it in 3, but all of those are just old cases with one more dose. In 6 that grew an oxide or a nitride, it grew no metal, but nothing else either. For 7 precursors, its temperatures of decomposition were a mean 219 K from the published ones (42% of the absolute temperature; +162 K with its sign), or 120 K (23%; +40 K) if their carbon can become graphite, against 85 K for guessing their median. Many of the published ones are only upper bounds, and one is disputed. On the old cases, which are no test of the changes, it grew the metal in 19 of the 24 that did (RPBE in 4, and rev-vdW-DF2 in 2 if every adsorbate crowds every other), and wrongly in 3 of the 11 that didn't. It was off by 78 K (16%; +58 K) in 18 lowest reported temperatures of growth, against 47 K for guessing, and by 267 K (50%; +255 K) in 8 of decomposition, or 126 K (24%; +37 K) with graphite, against 86 K. Temperatures outside 50 to 650 °C count as those ends, and without graphite 9 of the 15 precursors didn't decompose below 650 °C. Most of the processes that grew the metal burn the ligands of Ru, Rh or Ir, and none confirms the model's growth from a chloride, or of a silicide or an aluminide.", "Against the tabulated enthalpies of 26 whole reactions of 12 precursors (halides, carbonyls and RuO₄), for each molecule of precursor, the mean absolute error was 1.57 eV (47% of the mean size) in rev-vdW-DF2, 1.59 (47%) in r²SCAN+rVV10, 1.94 (57%) in optB88-vdW and 1.76 (52%) in RPBE. Every one was too far uphill in every method, so the methods' spread doesn't show this error. VASP repeated three of them in all but RPBE, and was a further 0.05 to 0.36 eV uphill (2% to 13% of the error). In rev-vdW-DF2, 93 differences between them of over 0.3 eV (5.1 on average) were 15% off, and 95% had the right sign. So rev-vdW-DF2 missed our pass mark (0.5 eV and 15%). For 3 that burn two precursors' ligands, the mean absolute error was 5.53 eV (8.9% of the mean size) in rev-vdW-DF2, 4.46 (7.1%) in r²SCAN+rVV10, 5.67 (9.1%) in optB88-vdW and 4.88 (7.8%) in RPBE. So rev-vdW-DF2 missed our pass mark (the same).", "Against 15 barriers of small molecules on Ru, Rh, Ir and NiAl, derived from measurements (three are those of functionals that match molecular beams, one of them RPBE), the mean absolute error was 0.41 eV (46% of the mean size) in rev-vdW-DF2, 0.50 (55%) in r²SCAN+rVV10, 0.35 (39%) in optB88-vdW and 0.16 (18%) in RPBE. On average rev-vdW-DF2 put the 7 from the gas 0.56 eV (77%) too low, the 5 splittings on the surface 0.29 eV (31%) too low and the 3 recombinations 0.28 eV (22%) too high. In rev-vdW-DF2, 29 differences between them of over 0.2 eV (0.87 on average) were 58% off, and 86% had the right sign. So rev-vdW-DF2 missed our pass mark (0.2 eV and 25%, with differences under 50% off and 85% right in sign). RPBE met it. Trends between faces are barely tested. No measured case had a halogen, a precursor or a large ligand, or was on Mo or a silicide.", "Against 9 binding energies of H, O and small molecules on Ru, Rh and Ir, derived from measurements, the mean absolute error was 0.33 eV (29% of the mean size) in rev-vdW-DF2, 0.49 (43%) in r²SCAN+rVV10, 0.33 (29%) in optB88-vdW and 0.29 (25%) in RPBE. In rev-vdW-DF2, all of them were too strong. RPBE's error is mostly that of NH₃ and two alkanes, which it binds too weakly or not at all. In rev-vdW-DF2, 7 differences between them of over 0.2 eV (0.61 on average) were 25% off, and 100% had the right sign. So rev-vdW-DF2 missed our pass mark (0.2 eV and 25%, with differences under 50% off and 85% right in sign). Trends between faces are barely tested. No measured case had a halogen, a precursor or a large ligand, or was on Mo or a compound."], "this_network": {"fragments": 72, "steps": {"with a saddle": 103, "with no saddle on their lowest proposed path": 1, "with an estimated top": 4, "dropped, since a fragment of theirs falls apart by itself": 5, "left out for want of a value": 1}, "layers": 16, "left_out": ["IrHF5* + H* → IrF5* + H2*"]}, "how_steps_are_given": "Each functional's list is the reaction energy and the barrier (electronic, in eV), and log10 of the rate constant per second at 200, 300 and 400 °C. All are for the bare face, and count from reactants that lie apart, so crowding changes them. A rate is the constant times each reactant's coverage, and a landing's is for one site at its dose's pressure. The bonds and the prefactor are rev-vdW-DF2's, and the prefactor goes with the electronic barrier at 300 °C. The lists of fastest steps rank only scissions, chosen transfers and desorption, and not additions or most other reverse steps, which may be faster.", "cycle": {"simulation": "rev-vdW-DF2's at 375 °C", "outcome": "the cycles deposit an excess of the co-reactant's metal, off the film's composition, with solid C favoured; a dose converts or removes nearly all of the main solid within reach, so the amounts may depend on that assumed depth; the co-reactant by itself, from the clean face, goes on depositing its own metal", "its last cycle's balance for each Ir atom, to two figures, without traces but with side reactions, which an endless supply of gas can make huge": "600000 AlH3(N(CH3)3)(g) + 6.2 IrF6(g) → 0.49 Ir2Al9(s) + 600000 Al(s) + 1.9 IrF5(g) + 3.3 IrF4(g) + 3.6 AlHF2(g) + 6.7 AlF(g) + 600000 N(CH3)3(g) + 0.12 CH3NCH2(g) + 20 C2H4(g) + 0.1 C2H2(g) + 220 HCN(g) + 900000 H2(g) + 410 CH4(g) + 0.5 HF(g)", "doubt": "For its gases to leave at 375 °C, the model's crowding has to weaken their binding: IrF4's by at least 2.5 eV and IrF5's by at least 3.3 eV. On a real face they may stay, or react in another way.", "route": "One closed route along that cycle's net flows, for one unit of Ir2Al9. Others run beside it, so its net reaction needn't be the balance.", "net": {"reaction": "15 AlH3(N(CH3)3)(g) + 2 IrF6(g) → Ir2Al9(s) + 6 AlHF2(g) + 15 N(CH3)3(g) + 39/2 H2(g)", "electronic energy, and free energy at 200, 300 and 400 °C with each gas at 1 bar, in eV": {"rev-vdW-DF2": [-30.66, -46.03, -48.99, -51.97], "r²SCAN+rVV10": [-30.2, -45.57, -48.53, -51.51], "optB88-vdW": [-28.86, -44.24, -47.2, -50.18], "RPBE": [-33.14, -48.51, -51.47, -54.45]}, "agreement": "The functionals agree on the sign at 300 °C, where they differ by up to 4.27 eV, or 9% of its mean size.", "by_other_methods": {"about": "Enthalpy at 298 K, partly from measurement. The gases and the solid's free atoms are in each method, in Gaussians, with rev-vdW-DF2's vibrations. The atoms condense by their elements' measured enthalpies of sublimation (CRC Handbook, 2000), and a compound forms from its elements in rev-vdW-DF2. It has no spin–orbit coupling, whose lowering of a heavy atom would put deposition further downhill. No rate or simulation uses it. Against the tabulated enthalpies of 12 reductions of gaseous halides and oxides by H₂, the mean absolute error was 0.46 eV (20% of the mean size) in ωB97M-V, 0.55 (23%) in ωB97M(2) and 0.35 (15%) in CCSD(T). So ωB97M-V missed our pass mark (0.5 eV and 15%). On the 26 reactions by which the slabs' methods were checked, the mean absolute error was 0.72 eV (21% of the mean size) in ωB97M-V, 0.85 (25%) in ωB97M(2) and 0.32 (9.4%) in CCSD(T). On the 3 that burn ligands, the mean absolute error was 1.68 eV (2.7% of the mean size) in ωB97M-V, 1.68 (2.7%) in ωB97M(2) and 0.32 (2.1%) in CCSD(T) (on the 1 that gave a value). No scored case had Rh or Ir.", "enthalpy_at_25_°C_eV": {"CCSD(T)": -33.71, "ωB97M-V": -31.97, "ωB97M(2)": -31.02}}}, "doses": [{"dose": "IrF6", "sum": "2 IrF6(g) + 6 AlH* + 2 Al* → 2 IrAl(s) + 6 AlHF2(g)", "steps": [{"step": "IrF6(g) → IrF6*", "times": "2", "rev-vdW-DF2": [-4.2, 0.0, 3.7, 3.6, 3.6], "r²SCAN+rVV10": [-4.55, 0.0, 3.7, 3.6, 3.6], "optB88-vdW": [-4.7, 0.0, 3.7, 3.6, 3.6], "RPBE": [-2.59, 0.0, 3.7, 3.6, 3.6]}, {"step": "IrF6* → IrF5* + F*, with no saddle by assumption", "times": "2", "note": "Many starts of IrF6* fell apart as they relaxed on the learned potential PET-MAD, so the simulation lets it split and rejoin with no saddle, beside any path that has one. DFT didn't test that.", "reaction_energy_eV": {"rev-vdW-DF2": -2.09, "r²SCAN+rVV10": -1.87, "optB88-vdW": -2.06, "RPBE": -2.32}}, {"step": "IrF5* → IrF4* + F*", "times": "2", "rev-vdW-DF2": [-1.2, 0.31, 9.8, 10.3, 10.7], "r²SCAN+rVV10": [-1.19, 0.33, 9.6, 10.2, 10.6], "optB88-vdW": [-1.3, 0.31, 9.8, 10.4, 10.8], "RPBE": [-1.15, 0.32, 9.7, 10.3, 10.7], "bonds_at_the_saddle": "Ir–F 2.44 Å", "log10_prefactor": 13.1}, {"step": "IrF4* → IrF3* + F*", "times": "2", "note": "In DFT further bonds parted beyond its top.", "rev-vdW-DF2": [-0.25, 0.71, 6.6, 7.9, 8.9], "r²SCAN+rVV10": [-0.14, 0.7, 6.7, 8.0, 9.0], "optB88-vdW": [-0.13, 0.67, 7.1, 8.3, 9.2], "RPBE": [-0.53, 0.59, 7.9, 9.0, 9.8], "bonds_at_the_saddle": "Ir–F 3.17 Å", "log10_prefactor": 14.2}, {"step": "IrF3* → IrF2* + F*", "times": "2", "note": "In DFT further bonds parted beyond its top.", "rev-vdW-DF2": [-0.07, 0.59, 7.7, 8.8, 9.5], "r²SCAN+rVV10": [0.09, 0.66, 7.0, 8.2, 9.0], "optB88-vdW": [-0.2, 0.51, 8.5, 9.5, 10.1], "RPBE": [-0.04, 0.46, 9.0, 9.9, 10.5], "bonds_at_the_saddle": "Ir–F 2.35 Å", "log10_prefactor": 14.0}, {"step": "IrF2* → IrF* + F*", "times": "2", "rev-vdW-DF2": [-0.47, 0.52, 7.8, 8.8, 9.4], "r²SCAN+rVV10": [-0.38, 0.64, 6.5, 7.7, 8.5], "optB88-vdW": [-0.5, 0.43, 8.8, 9.5, 10.1], "RPBE": [-0.63, 0.48, 8.2, 9.1, 9.7], "bonds_at_the_saddle": "Ir–F 2.31 Å", "log10_prefactor": 13.3}, {"step": "AlH* → Al* + H*", "times": "6", "note": "Its top isn't a converged saddle, but is held where a learned potential's was.", "rev-vdW-DF2": [-0.11, 0.35, 9.6, 10.2, 10.7], "r²SCAN+rVV10": [-0.11, 0.36, 9.4, 10.1, 10.6], "optB88-vdW": [-0.04, 0.44, 8.6, 9.4, 10.0], "RPBE": [0.02, 0.48, 8.2, 9.1, 9.7], "log10_prefactor": 13.3}, {"step": "IrF* → Ir* + F*", "times": "2", "rev-vdW-DF2": [0.19, 1.7, 3.6, 4.9], "r²SCAN+rVV10": [0.35, 1.05, 1.5, 3.4, 4.8], "optB88-vdW": [0.06, 1.0, 2.0, 3.9, 5.2], "RPBE": [0.25, 1.16, 0.4, 2.5, 4.0], "bonds_at_the_saddle": "Ir–F 2.53 Å", "log10_prefactor": 12.7}, {"step": "Ir* → Ir(s)", "times": "2", "reaction_energy_eV": {"rev-vdW-DF2": -1.71, "r²SCAN+rVV10": -1.82, "optB88-vdW": -1.55, "RPBE": -1.53}}, {"step": "1/3 Ir(s) + Al* → 1/3 IrAl3(s)", "times": "6", "reaction_energy_eV": {"rev-vdW-DF2": 0.01, "r²SCAN+rVV10": -0.05, "optB88-vdW": 0.0, "RPBE": -0.2}}, {"step": "1/2 IrAl3(s) → 1/2 IrAl(s) + Al*", "times": "4", "reaction_energy_eV": {"rev-vdW-DF2": -0.5, "r²SCAN+rVV10": -0.49, "optB88-vdW": -0.49, "RPBE": -0.29}}, {"step": "Al* + F* → AlF*", "times": "6", "rev-vdW-DF2": [-1.61, 0.15, 10.8, 11.1, 11.3], "r²SCAN+rVV10": [-1.82, 0.08, 11.5, 11.7, 11.7], "optB88-vdW": [-1.53, 0.2, 10.2, 10.6, 10.8], "RPBE": [-1.74, 0.33, 8.9, 9.5, 9.9], "bonds_at_the_saddle": "Al–F 3.09 Å", "log10_prefactor": 12.4}, {"step": "AlF* + F* → AlF2*", "times": "6", "rev-vdW-DF2": [-0.85, 0.15, 10.9, 11.2, 11.4], "r²SCAN+rVV10": [-0.94, 0.2, 10.4, 10.7, 11.0], "optB88-vdW": [-0.83, 0.14, 11.0, 11.3, 11.4], "RPBE": [-0.74, 0.19, 10.5, 10.8, 11.1], "bonds_at_the_saddle": "Al–F 2.46 Å", "log10_prefactor": 12.5}, {"step": "AlF2* + H* → AlHF2*", "times": "6", "rev-vdW-DF2": [-0.03, 0.16, 11.3, 11.5, 11.7], "r²SCAN+rVV10": [-0.09, 0.14, 11.6, 11.8, 11.9], "optB88-vdW": [-0.02, 0.19, 11.0, 11.3, 11.5], "RPBE": [-0.03, 0.16, 11.3, 11.6, 11.7], "bonds_at_the_saddle": "Al–H 3.06 Å", "log10_prefactor": 13.0}, {"step": "AlHF2* → AlHF2(g)", "times": "6", "rev-vdW-DF2": [3.04, 3.04, -14.5, -9.0, -5.2], "r²SCAN+rVV10": [3.53, 3.53, -19.7, -13.3, -8.9], "optB88-vdW": [2.98, 2.98, -13.8, -8.4, -4.7], "RPBE": [2.48, 2.48, -8.5, -4.1, -1.0], "log10_prefactor": 17.7}]}, {"dose": "AlH3(N(CH3)3)", "sum": "2 IrAl(s) + 15 AlH3(N(CH3)3)(g) → Ir2Al9(s) + 6 AlH* + 2 Al* + 15 N(CH3)3(g) + 39/2 H2(g)", "steps": [{"step": "AlH3(N(CH3)3)(g) → AlH3(N(CH3)3)*", "times": "15", "rev-vdW-DF2": [-3.66, 0.0, 4.9, 4.9, 4.9], "r²SCAN+rVV10": [-4.23, 0.0, 4.9, 4.9, 4.9], "optB88-vdW": [-3.49, 0.0, 4.9, 4.9, 4.9], "RPBE": [-2.75, 0.0, 4.9, 4.9, 4.9]}, {"step": "AlH3(N(CH3)3)* → AlH2(N(CH3)3)* + H*, with no saddle by assumption", "times": "15", "note": "Many starts of AlH3(N(CH3)3)* fell apart as they relaxed on the learned potential PET-MAD, so the simulation lets it split and rejoin with no saddle, beside any path that has one. DFT didn't test that.", "reaction_energy_eV": {"rev-vdW-DF2": -0.14, "r²SCAN+rVV10": -0.12, "optB88-vdW": -0.15, "RPBE": -0.15}}, {"step": "AlH2(N(CH3)3)* → AlH2* + N(CH3)3*", "times": "15", "note": "Its top isn't a converged saddle, but is held where a learned potential's was.", "rev-vdW-DF2": [0.15, 5.2, 6.7, 7.8], "r²SCAN+rVV10": [0.2, 0.98, 4.0, 5.7, 7.0], "optB88-vdW": [0.13, 0.85, 5.4, 6.9, 7.9], "RPBE": [0.31, 0.66, 7.4, 8.6, 9.4], "log10_prefactor": 14.4}, {"step": "N(CH3)3* → N(CH3)3(g)", "times": "15", "rev-vdW-DF2": [1.11, 1.11, 5.9, 7.8, 9.0], "r²SCAN+rVV10": [1.22, 1.22, 4.8, 6.8, 8.2], "optB88-vdW": [1.21, 1.21, 4.9, 6.9, 8.3], "RPBE": [0.21, 0.21, 13.0, 13.1, 13.1], "log10_prefactor": 17.6}, {"step": "AlH2* → AlH* + H*", "times": "15", "rev-vdW-DF2": [-0.08, 0.16, 11.9, 12.2, 12.3], "r²SCAN+rVV10": [-0.04, 0.18, 11.7, 12.0, 12.2], "optB88-vdW": [-0.08, 0.18, 11.7, 12.0, 12.2], "RPBE": [-0.06, 0.17, 11.8, 12.1, 12.2], "bonds_at_the_saddle": "Al–H 2.97 Å", "log10_prefactor": 13.6}, {"step": "AlH* → Al* + H*", "times": "9", "values": "as above"}, {"step": "2/7 IrAl(s) + Al* → 1/7 Ir2Al9(s)", "times": "7", "reaction_energy_eV": {"rev-vdW-DF2": 0.59, "r²SCAN+rVV10": 0.66, "optB88-vdW": 0.58, "RPBE": 0.39}}, {"step": "2 H* → H2*, with no saddle by assumption", "times": "39/2", "note": "Many starts of H2* fell apart as they relaxed on the learned potential PET-MAD, so the simulation lets it split and rejoin with no saddle, beside any path that has one. DFT didn't test that.", "reaction_energy_eV": {"rev-vdW-DF2": 1.2, "r²SCAN+rVV10": 1.43, "optB88-vdW": 1.09, "RPBE": 1.04}}, {"step": "H2* → H2(g)", "times": "39/2", "rev-vdW-DF2": [0.04, 0.04, 11.7, 11.6, 11.5], "r²SCAN+rVV10": [0.04, 0.04, 11.7, 11.6, 11.5], "optB88-vdW": [0.06, 0.06, 11.5, 11.5, 11.4], "RPBE": [-0.01, 0.0, 12.2, 12.0, 11.9], "log10_prefactor": 11.9}]}]}, "competing_reactions": {"fastest_steps_of_each_reactant_and_ligand": {"IrF6*": [{"step": "IrF6* → IrF5* + F*", "rev-vdW-DF2": [-2.09, 0.02, 12.5, 12.6, 12.6], "r²SCAN+rVV10": [-1.87, 0.04, 12.3, 12.4, 12.5], "optB88-vdW": [-2.06, 0.03, 12.5, 12.5, 12.6], "RPBE": [-2.32, 0.0, 12.8, 12.8, 12.8], "bonds_at_the_saddle": "Ir–F 2.45 Å", "log10_prefactor": 12.8}, {"step": "IrF6* → IrF6(g)", "rev-vdW-DF2": [4.2, 4.2, -27.2, -19.6, -14.2], "r²SCAN+rVV10": [4.55, 4.55, -31.0, -22.7, -16.9], "optB88-vdW": [4.7, 4.7, -32.6, -24.0, -18.0], "RPBE": [2.59, 2.59, -10.1, -5.4, -2.2], "log10_prefactor": 17.3}], "AlH3(N(CH3)3)*": [{"step": "AlH3(N(CH3)3)* → AlH2(N(CH3)3)* + H*, with no saddle by assumption", "values": "as above"}, {"step": "AlH3(N(CH3)3)* → AlH2(N(CH3)3)* + H*", "rev-vdW-DF2": [-0.14, 0.16, 11.9, 12.1, 12.3], "r²SCAN+rVV10": [-0.12, 0.18, 11.7, 12.0, 12.2], "optB88-vdW": [-0.15, 0.18, 11.7, 11.9, 12.1], "RPBE": [-0.15, 0.15, 12.0, 12.2, 12.3], "bonds_at_the_saddle": "Al–H 2.82 Å", "log10_prefactor": 13.5}, {"step": "AlH3(N(CH3)3)* → AlH3* + N(CH3)3*", "rev-vdW-DF2": [0.22, 0.89, 4.6, 6.2, 7.3], "r²SCAN+rVV10": [0.28, 1.0, 3.4, 5.2, 6.5], "optB88-vdW": [0.21, 0.88, 4.8, 6.3, 7.4], "RPBE": [0.37, 0.71, 6.5, 7.8, 8.6], "bonds_at_the_saddle": "Al–N 3.74 Å", "log10_prefactor": 14.0}, {"step": "AlH3(N(CH3)3)* → AlH3(N(CH3)3)(g)", "rev-vdW-DF2": [3.66, 3.66, -21.1, -14.5, -9.9], "r²SCAN+rVV10": [4.23, 4.23, -27.2, -19.5, -14.2], "optB88-vdW": [3.49, 3.49, -19.3, -13.0, -8.6], "RPBE": [2.75, 2.75, -11.4, -6.5, -3.1], "log10_prefactor": 17.7}], "N(CH3)3*": [{"step": "N(CH3)3* → CH3N(CH2)CH3* + H*", "rev-vdW-DF2": [-0.3, 0.74, 7.8, 9.0, 9.8], "r²SCAN+rVV10": [-0.42, 0.69, 8.3, 9.4, 10.1], "optB88-vdW": [-0.18, 6.5, 7.9, 8.8], "RPBE": [-0.08, 0.67, 8.6, 9.6, 10.3], "bonds_at_the_saddle": "C–H 1.80 Å", "log10_prefactor": 15.5}, {"step": "N(CH3)3* → N(CH3)3(g)", "values": "as above"}]}, "the_precursor_alone": {"about": "One dose and purge of the precursor on the clean face at 400 °C, in rev-vdW-DF2's simulation.", "gases_given_off_less_taken_up_per_nm2": {"IrF6(g)": -6.7, "IrF4(g)": 2.1, "AlF3(g)": 0.56, "IrF5(g)": 0.55}, "left_on_each_nm2": {"F*": 13, "AlF3*": 4.7, "Ir*": 0.067}, "doubt": "For its gases to leave at 400 °C, the model's crowding has to weaken their binding: IrF4's by at least 2.4 eV and IrF5's by at least 3.2 eV. On a real face they may stay, or react in another way.", "one_of_its_routes": "IrF6(g) → IrF4(g) + 2 F*", "steps": [{"step": "IrF6(g) → IrF6*", "values": "as above"}, {"step": "IrF6* → IrF5* + F*, with no saddle by assumption", "values": "as above"}, {"step": "IrF5* → IrF4* + F*", "values": "as above"}, {"step": "IrF4* → IrF4(g)", "rev-vdW-DF2": [5.01, 5.01, -34.3, -25.1, -18.7], "r²SCAN+rVV10": [5.12, 5.12, -35.4, -26.1, -19.5], "optB88-vdW": [5.32, 5.32, -37.5, -27.8, -21.0], "RPBE": [3.6, 3.6, -19.3, -12.7, -8.2], "log10_prefactor": 19.0}]}, "by_thermodynamics": {"about": "Each reactant's most favourable overall reaction by itself or with the film, whatever its rate, among the calculated solids and this network's gases, by rev-vdW-DF2's free energy at 300 °C.", "IrF6": {"reaction": "2 IrAl(s) + IrF6(g) → 2 AlF3(s) + 3 Ir(s)", "electronic energy, and free energy at 200, 300 and 400 °C with each gas at 1 bar, in eV": {"rev-vdW-DF2": [-15.41, -14.24, -14.01, -13.79], "r²SCAN+rVV10": [-16.25, -15.07, -14.84, -14.62], "optB88-vdW": [-16.02, -14.84, -14.62, -14.39], "RPBE": [-13.09, -11.91, -11.68, -11.46]}, "agreement": "The functionals agree on the sign at 300 °C, where they differ by up to 3.16 eV, or 23% of its mean size."}, "AlH3(N(CH3)3)": {"reaction": "AlH3(N(CH3)3)(g) → AlN(s) + 3 CH4(g)", "electronic energy, and free energy at 200, 300 and 400 °C with each gas at 1 bar, in eV": {"rev-vdW-DF2": [-4.87, -5.97, -6.21, -6.44], "r²SCAN+rVV10": [-5.29, -6.39, -6.63, -6.86], "optB88-vdW": [-4.94, -6.04, -6.27, -6.5], "RPBE": [-4.98, -6.09, -6.32, -6.55]}, "agreement": "The functionals agree on the sign at 300 °C, where they differ by up to 0.42 eV, or 7% of its mean size."}}, "decomposition_in_the_gas": {"method": "Single points in Gaussian bases in our DFT code, on PBE0-D3(BJ) structures, for the single steps that a search with the learned potential OrbMol-v2 found likeliest. Saddles have transition-state theory's rates, and bonds that break without one a ceiling, from rejoining at every collision. The rates are for 10 Pa of the vapour in 100 Pa of N2, and are forward ones alone, so less is lost where the products rejoin. Surfaces, chains and routes of several steps aren't counted, and can be far faster. Against 5 measured rates of silanes' and aluminium alkyls' eliminations at high pressure, the rates were off by a mean factor of 18.1 in ωB97M-V, 19.8 in PBE0-D3(BJ) and 86.0 in r²SCAN-D4. As free-energy barriers, in ωB97M-V, 8 differences between them of over 0.2 eV (0.68 on average) were 29% off, and 100% had the right sign. So ωB97M-V missed our pass mark (tenfold, with differences under 50% off and 85% right in sign). No transition metal's rate was checked, nor the slowing at low pressure. These rates aren't in the simulation.", "IrF6": {"fastest_at_400_°C": "IrF6 → IrF5 + F", "log10 of a ceiling on the calculated channels' forward rate per second at 200, 300 and 400 °C": {"ωB97M-V": [-12.5, -7.4, -4.0], "PBE0-D3(BJ)": [-14.9, -9.2, -5.4], "r²SCAN-D4": [-21.1, -14.2, -9.4], "ωB97M(2)": [-13.8, -8.3, -4.7], "CCSD(T)": [-13.4, -8.0, -4.5]}}, "AlH3(N(CH3)3)": {"fastest_at_400_°C": "AlH3(N(CH3)3) → AlH3 + N(CH3)3", "log10 of a ceiling on the calculated channels' forward rate per second at 200, 300 and 400 °C": {"ωB97M-V": [2.3, 4.2, 5.3], "PBE0-D3(BJ)": [2.3, 4.2, 5.3], "r²SCAN-D4": [2.0, 4.1, 5.2], "ωB97M(2)": [2.2, 4.2, 5.3], "CCSD(T)": [2.1, 4.1, 5.3]}}}}, "simulated_growth": {"about": "Simulated every 25 °C. Growth is the metal's atoms a nm² in the last cycle, and counts from 0.15. It's unlimited, as in chemical vapour deposition, if it's over 30 or if a dose of the precursor by itself still deposits over a quarter as much after 200 to 1,900 s of it, on the shared steps, which lack any traps or routes that this cycle's add. That deposit may then still be changing, by tenfold or more. What one reactant deposits otherwise is named at about that share, and etching is a net loss of the metal. Such rates assume an endless supply of gas. Self-limited growth needn't be saturated, since the cycle may clear the residues that stop a reactant by itself. A window is where growth is self-limited, the metal's share of the deposit is within 9 at.% of the film's, the precursor doesn't go on depositing with its residues, and no foreign solid is named. One is named only if it's favoured at the end of every dose (in unlimited growth, of the precursor's), among the elements and the incomplete set of compounds, nearly all binary, that were calculated. The face also has to hold over one atom a nm² of each of its foreign elements, even if only in whole ligands, so a solid may be favoured within a window too. Of several, the one that gains most for each of its atoms is named, though another may be more stable. Where the cycles swing, and no solid passes that test in all of them, one that passes it in over half of them is named. All four functionals put every checked deposition from a halide, a carbonyl or RuO4 too far uphill, by about half of its enthalpy's mean size, so a lack of growth, or etching, may be false even where they agree.", "doubt": "No calculated solid limits how fast AlHF2 can leave, so that volatility is assumed. AlF or AlF3 leaves as fast as its vapour pressure in the model allows at 375 to 500 °C in rev-vdW-DF2; 500 to 650 °C in r²SCAN+rVV10; 400 to 550 °C in optB88-vdW; 150 to 225 °C in RPBE. That rate is an upper bound, and the pressure can be several powers of ten off, so any etching, onset or end of growth there is unsure. At 350 °C in rev-vdW-DF2, where no growth is given, Ir starts to deposit within 200 more cycles, though perhaps not as the pure film. A functional was run so long at one temperature at most, so growth may start late at others too. In rev-vdW-DF2 at 375 to 400 °C a dose converts or removes nearly all of the main solid in the one layer within reach, so with a deeper reach it might go on. Near or below the simulated amounts of F*, DFT's layers rebuild the face or react, so their saturation is unsure, and a real face may go on reacting.", "rev-vdW-DF2": {"outcomes": {"50 to 75 °C": "no growth of IrAl, with solid AlF3 favoured", "100 °C": "no growth of IrAl, with solid C favoured; the co-reactant by itself, from the clean face, goes on depositing its own metal", "125 to 350 °C": "no growth of IrAl, with solid AlF3 favoured; the co-reactant by itself, from the clean face, goes on depositing its own metal", "375 to 650 °C": "the cycles deposit an excess of the co-reactant's metal, off the film's composition, with solid C favoured; a dose converts or removes nearly all of the main solid within reach, so the amounts may depend on that assumed depth; the co-reactant by itself, from the clean face, goes on depositing its own metal"}, "°C": [100, 150, 200, 250, 300, 350, 400], "Ir in a cycle": [0, 0, 0, 0, 0, 0, 3.9], "Al in a cycle": [0, 0, 0, 0, 0, -0.042, 4400000], "Ir from the precursor alone": [0, 0, 0, 0, 0, 0, 0], "atoms from AlH3(N(CH3)3) alone, in one dose after a long exposure of the clean face": [1.4, 62, 1400, 19000, 160000, 980000, 4500000], "where_the_film_loses_almost_only_Al,_which_can't_last": "325 to 350 °C", "at_350_°C_where_the_cycles_give_no_growth": {"left_on_each_nm2": {"F*": 14, "AlF3*": 4.8}, "Ir in a cycle, as the mean of the last 20 of 200 more": 3.2, "most_limiting_step": "None was confirmed. Making AlF3* → AlF3(g) ten times faster both ways raises the growth a few cycles later from -1.8e-06 to 3.2, the most of 25 tried that pile up no residue, but that gain fades. Over the last 20 of 200 more cycles the mean growth is 3.2 with that haste, and 3.2 without. No other step was followed so long."}}, "r²SCAN+rVV10": {"outcomes": {"50 to 100 °C": "no growth of IrAl, with solid AlF3 favoured", "125 to 150 °C": "no growth of IrAl, with solid C favoured", "175 °C": "no growth of IrAl, with solid C favoured; the co-reactant by itself, from the clean face, goes on depositing its own metal", "200 °C": "growth, with solid AlF3 favoured; the co-reactant by itself, from the clean face, goes on depositing its own metal", "225 to 475 °C": "no growth of IrAl, with solid AlF3 favoured; the co-reactant by itself, from the clean face, goes on depositing its own metal", "500 to 650 °C": "the cycles deposit an excess of the co-reactant's metal, off the film's composition, with solid C favoured; a dose converts or removes nearly all of the main solid within reach, so the amounts may depend on that assumed depth; the co-reactant by itself, from the clean face, goes on depositing its own metal"}, "°C": [100, 150, 200, 250, 300, 350, 400], "Ir in a cycle": [0, 0, 0.22, 0, 0, 0, 0], "Al in a cycle": [0, 0, 0.22, 0, 0, 0, 0], "Ir from the precursor alone": [0, 0, 0, 0, 0, 0, 0], "atoms from AlH3(N(CH3)3) alone, in one dose after a long exposure of the clean face": [0, 0.071, 3.3, 59, 800, 7400, 48000], "still_changing_in_the_last_cycle": "475 °C", "where_the_film_loses_almost_only_Al,_which_can't_last": "450 °C", "where_the_layer_swings_from_cycle_to_cycle_so_that_the_last_ones'_mean_is_given": "500 °C", "at_175_°C_where_the_cycles_give_no_growth": {"left_on_each_nm2": {"F*": 12, "Al(N(CH3)3)*": 3.3, "Al*": 2.0, "H*": 1.1}, "most_limiting_step": "Al(N(CH3)3)* → Al* + N(CH3)3*, in the dose and purge of AlH3(N(CH3)3). Its barrier on the bare face is 1.42 eV. Made ten times faster both ways, it raises the growth a few cycles later from 0.0037 to 0.22, the most of 38 tried that pile up no residue. Over the last 20 of 200 more cycles the mean growth is 0.24 with that haste, and 0.0037 without."}}, "optB88-vdW": {"outcomes": {"50 °C": "no growth of IrAl, with solid AlF3 favoured", "75 °C": "no growth of IrAl, with solid AlF3 favoured; the co-reactant by itself, from the clean face, goes on depositing its own metal", "100 °C": "no growth of IrAl, with solid C favoured; the co-reactant by itself, from the clean face, goes on depositing its own metal", "125 to 375 °C": "no growth of IrAl, with solid AlF3 favoured; the co-reactant by itself, from the clean face, goes on depositing its own metal", "400 °C": "no growth of IrAl, with solid C favoured; the co-reactant by itself, from the clean face, goes on depositing its own metal", "425 °C": "the cycles deposit an excess of the co-reactant's metal, with solid C favoured; a dose converts or removes nearly all of the main solid within reach, so the amounts may depend on that assumed depth; the co-reactant by itself, from the clean face, goes on depositing its own metal", "450 to 650 °C": "the cycles deposit an excess of the co-reactant's metal, off the film's composition, with solid C favoured; a dose converts or removes nearly all of the main solid within reach, so the amounts may depend on that assumed depth; the co-reactant by itself, from the clean face, goes on depositing its own metal"}, "°C": [100, 150, 200, 250, 300, 350, 400], "Ir in a cycle": [0, 0, 0, 0, 0, 0, 0], "Al in a cycle": [0, 0, 0, 0, 0, -0.012, -0.18], "Ir from the precursor alone": [0, 0, 0, 0, 0, 0, 0], "atoms from AlH3(N(CH3)3) alone, in one dose after a long exposure of the clean face": [6.7, 240, 5100, 60000, 460000, 2600000, 11000000], "where_the_film_loses_almost_only_Al,_which_can't_last": "350 to 400 °C", "where_the_layer_swings_from_cycle_to_cycle_so_that_the_last_ones'_mean_is_given": "425 °C", "at_400_°C_where_the_cycles_give_no_growth": {"left_on_each_nm2": {"F*": 8.3, "AlF3*": 4.8, "CN*": 3.2, "C2*": 1.2}}}, "RPBE": {"outcomes": {"50 °C": "no growth of IrAl, with solid AlF3 favoured", "75 °C": "no growth of IrAl, with solid C favoured; the co-reactant by itself, from the clean face, goes on depositing its own metal", "100 to 125 °C": "no growth of IrAl, with solid AlF3 favoured; the co-reactant by itself, from the clean face, goes on depositing its own metal", "150 °C": "the cycles deposit an excess of the co-reactant's metal, with solid AlF3 favoured; the co-reactant by itself, from the clean face, goes on depositing its own metal", "175 °C": "the cycles deposit an excess of the co-reactant's metal; a dose converts or removes nearly all of the main solid within reach, so the amounts may depend on that assumed depth; the co-reactant by itself, from the clean face, goes on depositing its own metal", "200 to 650 °C": "the cycles deposit an excess of the co-reactant's metal, off the film's composition, with solid C favoured; a dose converts or removes nearly all of the main solid within reach, so the amounts may depend on that assumed depth; the co-reactant by itself, from the clean face, goes on depositing its own metal"}, "°C": [100, 150, 200, 250, 300, 350, 400], "Ir in a cycle": [0, 0, 1.0, 4.2, 11, 18, 19], "Al in a cycle": [0, 1.6, 2300, 30000, 250000, 1400000, 6400000], "Ir from the precursor alone": [0, 0, 0, 0, 0, 0, 0], "atoms from AlH3(N(CH3)3) alone, in one dose after a long exposure of the clean face": [2.5, 100, 2400, 30000, 250000, 1400000, 6400000], "where_the_layer_swings_from_cycle_to_cycle_so_that_the_last_ones'_mean_is_given": "150 to 175 °C", "at_125_°C_where_the_cycles_give_no_growth": {"left_on_each_nm2": {"F*": 14, "Al*": 12, "AlF3*": 4.8}}}, "rev-vdW-DF2, if every adsorbate crowds every other": {"50 to 350 °C": "no growth of IrAl, with solid AlF3 favoured; the co-reactant by itself, from the clean face, goes on depositing its own metal", "375 to 400 °C": "the cycles deposit an excess of the co-reactant's metal, off the film's composition; a dose converts or removes nearly all of the main solid within reach, so the amounts may depend on that assumed depth; the co-reactant by itself, from the clean face, goes on depositing its own metal", "425 to 500 °C": "no growth of IrAl, with solid AlF3 favoured; the co-reactant by itself, from the clean face, goes on depositing its own metal", "525 to 550 °C": "no growth of IrAl; the co-reactant by itself, from the clean face, goes on depositing its own metal", "575 to 650 °C": "the cycles deposit an excess of the co-reactant's metal, off the film's composition; a dose converts or removes nearly all of the main solid within reach, so the amounts may depend on that assumed depth; the co-reactant by itself, from the clean face, goes on depositing its own metal"}, "rev-vdW-DF2, if a metal atom can join or leave the film with one halogen, as at a kink": {"50 to 75 °C": "no growth of IrAl, with solid AlF3 favoured", "100 °C": "no growth of IrAl, with solid C favoured; the co-reactant by itself, from the clean face, goes on depositing its own metal", "125 to 350 °C": "no growth of IrAl, with solid AlF3 favoured; the co-reactant by itself, from the clean face, goes on depositing its own metal", "375 to 650 °C": "the cycles deposit an excess of the co-reactant's metal, off the film's composition, with solid C favoured; a dose converts or removes nearly all of the main solid within reach, so the amounts may depend on that assumed depth; the co-reactant by itself, from the clean face, goes on depositing its own metal"}}, "one_simulated_cycle": {"about": "Cycle 3 of rev-vdW-DF2's simulation at 375 °C, on each nm². Only the largest amounts are given.", "doses": [{"dose": "IrF6", "gases_given_off_less_taken_up": {"AlF(g)": 24, "IrF6(g)": -22, "IrF4(g)": 12, "IrF5(g)": 6.8, "AlHF2(g)": 4.0, "H2(g)": 1.1, "AlF3(g)": 0.091}, "left_after_its_purge": {"F*": 5.7, "AlF3*": 4.8, "CN*": 2.3, "C2*": 1.5}, "change_in_solids": {"Al(s)": -15, "IrAl(s)": 3.6, "Ir(s)": 0.021}}, {"dose": "AlH3(N(CH3)3)", "gases_given_off_less_taken_up": {"H2(g)": 3300000, "AlH3(N(CH3)3)(g)": -2200000, "N(CH3)3(g)": 2200000, "CH4(g)": 1500, "HCN(g)": 820, "C2H4(g)": 72, "AlHF2(g)": 9.1}, "left_after_its_purge": {"Al*": 16, "AlH*": 6.3, "CN*": 2.3, "C2*": 1.5}, "change_in_solids": {"Al(s)": 2200000, "IrAl(s)": -3.6, "Ir2Al9(s)": 1.8, "IrAl3(s)": 0.039, "Ir(s)": -0.021}}]}, "simulated_window_up_to_400_°C": {"rev-vdW-DF2": "none", "r²SCAN+rVV10": "none", "optB88-vdW": "none", "RPBE": "none", "agreement": "No functional has one.", "rev-vdW-DF2, if every adsorbate crowds every other": "none", "rev-vdW-DF2, if the steps whose tops weren't found have no barrier": "none", "rev-vdW-DF2, if a metal atom can join or leave the film with one halogen, as at a kink": "none"}}